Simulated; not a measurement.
{"film": "Ru", "face": "Ru(10-11)", "precursor": "Ru(CH2CHCHCH2)(PhEt)", "co_reactants": ["O3"], "abbreviations": {"PhEt": "ethylbenzene, C8H10"}, "about": "A calculated cycle of thermal atomic layer deposition (ALD), in growth on one face of the film itself, so it says nothing of nucleation on another material. Its values are calculated, and use a measurement only where they say so. The precursor and the process may never have been tried, and volatility wasn't calculated. * marks an adsorbed species, (g) a gas and (s) a solid. Formulas show which atoms are joined, and no multiple bonds.", "caveat": "In rev-vdW-DF2's tests of this slab with Cl, CO and an adatom, a finer k-mesh than the energies' moved an energy of adsorption by up to 0.02 eV (1.0%), a wider cell (where the site was the same) by 0.008 eV (0.4%), and more held layers by 0.09 eV (4.8%), where the percentages are of those energies' mean size.", "series": ["Thermal ALD on Ru(10-11) with O3, in which the metal's precursor changes", "Thermal ALD on Ru(10-11) from Ru(CH2CHCHCH2)(PhEt), in which the co-reactant changes", "Thermal ALD from Ru(CH2CHCHCH2)(PhEt) and O3, in which the film or its face changes"], "conditions": "Ru(CH2CHCHCH2)(PhEt) at 10 Pa for 2 s, then O3 at 100 Pa for 10 s, each followed by 5 s in vacuum.", "method": {"slab": "The slab was cut from the crystal at rev-vdW-DF2's lattice (a = 2.711, c = 4.276 Å), and is 6.5 Å thick, with its lowest 50% of atoms held. In rev-vdW-DF2 its surface energy is 10% above that of the lowest face that was tried, (0001).", "dft": "Plane-wave PAW DFT in our DFT code. Each adsorbed fragment and each step was calculated alone on a slab about 11 to 14 Å wide. Learned potentials proposed poses and paths, and rev-vdW-DF2 gave the structures and the adsorbates' harmonic vibrations. r²SCAN+rVV10, optB88-vdW and RPBE are single points on those. optB88-vdW is close kin to rev-vdW-DF2, so their agreement shows little. RPBE has no dispersion, and can leave a molecule unbound on those structures, which acts as a false barrier to its landing, so its kinetics means little for bulky precursors.", "network": "The steps were listed by rule: the loss of each ligand, the scissions of small fragments, chosen transfers of H and of ligands, and the ways to volatile products. A step outside that list may be faster. A metal complex or silane that any of our cycles doses is taken only in the pose in which it lands, even where a step makes it on the face. Some have a form that is lower by 0.2 to about 2 eV, so such a step can be far too slow. A larger ligand breaks down only by the one or two routes that a rough search with the learned potential PET-MAD found easiest, and takes H in one order. That choice matters: for one Ru precursor, adding other cycles' carbon fragments cut the growth 7 to 600 times, and the precursor's own deposition thousands of times.", "rates": "Harmonic transition-state theory, on the adsorbates' own modes less a saddle's lowest, with those under 50 cm⁻¹ raised to that, and ideal gases with their full entropy. There's no tunnelling, and equivalent paths count once. Diffusion and a molecule's landing in its adsorbed state are assumed to have no barrier. An atom joins or leaves a solid, with no barrier, as a bare adatom. On a flat face a lone one usually lies well above the solid, so the last ligand may leave more easily at a real step or island. A metal atom can also do so with one of the face's O, as at a kink, and in a further run with one halogen. Either can give etching, which may or may not be real. Where DFT's layers of a compound film's own elements, or of Al or Zn, gather into islands, atoms also pass straight between those and the solids, which can speed etching as well as growth, though a step's values are a lone adatom's. Other atoms first have to leave theirs.", "simulation": "Our own mean-field rate equations, with 15 sites a nm² and nothing fitted to measurements, ran from the clean face for up to 100 cycles. Residues can go on building up for thousands, so even a growth that isn't marked as still changing may later fall, or stop. By-products never return, one with a metal, Si or B but no C or H leaves no faster than its vapour pressure in that functional allows (where it isn't also a reactant, and the calculated solids and 100 Pa of O2 can make it up; RPBE's is often many powers of ten above the others', and can give false etching), and the face keeps its structure. In a cycle, residues stay on top and block the face, and a solid that their chemical potentials favour is only noted. The precursor was also run by itself, on the steps that all its cycles on this face share, and once more with its metal's carbides, nitrides, oxides and phosphides free to grow and one atomic layer of the film within reach. Any carbon of its own can also become graphite, with no barrier, in a third such run, and in no other. In those three its own O, and its N except on a nitride, are crowded as its other fragments are. No other solid has a surface of its own, so the model can miss the growth of an oxide that ends a real window. The cycles ended sooner only where they repeated exactly, or were very slow to integrate. Any others are marked as still changing if their deposit varied by over 5% plus 0.005 atoms a nm² in the last 30, unless they swing. A swing's mean can depend on the time steps. Bare foreign adatoms that are under 1e-20 a site name no solid, unless the face also holds islands of them, or bare carbon chains.", "crowding": "A fragment's binding weakens as in DFT's layers of it, or of one with the same two or more atoms other than H, and steeply beyond the densest, which a small cell can make too sharp for a large ligand. Any other, and NH3, is raised by the layer's spreading pressure times its van der Waals footprint, and if it's volatile by at most its binding. Any attraction in DFT's layers is left out, unless single atoms gather into islands. A gas with a calculated vapour pressure counts as volatile above 1e-4 Pa, a sharp switch that can itself start or stop the growth. Only this cycle's own layers lend their curves, so another cycle on this face may crowd the same fragment differently. A molecule that may lie on top of the layer takes almost no room, so one that evaporates slowly can pile up past a layer. A metal complex's saddle is raised as its reactants are, and any other by the mean of its two sides. There are no hydrogen bonds between unlike species, so NH3 and H2O are hindered too much. In 5678 of our rev-vdW-DF2 calculations of a fragment or a saddle in a layer of another, made after this rule was chosen, the mean rise was 0.52 eV, and 0.80 eV by this rule, whose mean error was 0.50 eV (77% of the rises' mean size). 40% of those layers were of O, CO, Cl or F, and 75% on pure metals. A full layer can jam, since a step's products need their whole size in it, which can give a false lack of growth. Growth can be very sensitive to those sizes: making one residue 7% smaller cut one cycle's a hundredfold, and giving fragments that differ only in H their own sizes, in place of one, moved some onsets by over 200 K, in several functionals alike. The model also assumes that H crowds only H, that bare metal atoms crowd only each other, that a co-reactant's own O, N, halogen, Si, B, Al or Zn species crowd only each other (but for O beside a halide or oxide precursor), and that all the rest crowd each other. In DFT's layers those groups do crowd each other. The assumption stands in for a real layer's defects and for reactions on top of it, so the groups' amounts can add up to more than a real face holds. One further run has a single group. Where a layer was calculated in two cells, and its lone fragment binds more strongly in the wider one than in the narrower, that gain is left out, as is any smaller repulsion. Here an adsorbed metal atom with two or more O and nothing else is crowded as those O are, since by its footprint it would take the place of a layer of O. DFT's few cells of such oxides among O crowd them less than that, so their escape may be underestimated."}, "checks_against_measurements": ["This model missed our pass mark against published processes (70% of each outcome right, and temperatures within 50 K, better than guessing their median and 75% in order). So did an earlier version, whose cases guided its changes. It ran at its own doses, on flat faces, and is fitted to no case, but wasn't built blind to any. Growth counted, self-limited or not, at any temperature that the paper tried, unless one foreign solid stayed favoured. The figures are rev-vdW-DF2's. Its new cases are too few for a pass. Of 6 processes that grew the metal, it grew it in 3, but all of those are just old cases with one more dose. In 6 that grew an oxide or a nitride, it grew no metal, but nothing else either. For 7 precursors, its temperatures of decomposition were a mean 219 K from the published ones (42% of the absolute temperature; +162 K with its sign), or 120 K (23%; +40 K) if their carbon can become graphite, against 85 K for guessing their median. Many of the published ones are only upper bounds, and one is disputed. On the old cases, which are no test of the changes, it grew the metal in 19 of the 24 that did (RPBE in 4, and rev-vdW-DF2 in 2 if every adsorbate crowds every other), and wrongly in 3 of the 11 that didn't. It was off by 78 K (16%; +58 K) in 18 lowest reported temperatures of growth, against 47 K for guessing, and by 267 K (50%; +255 K) in 8 of decomposition, or 126 K (24%; +37 K) with graphite, against 86 K. Temperatures outside 50 to 650 °C count as those ends, and without graphite 9 of the 15 precursors didn't decompose below 650 °C. Most of the processes that grew the metal burn the ligands of Ru, Rh or Ir, and none confirms the model's growth from a chloride, or of a silicide or an aluminide.", "The model also missed our pass mark on published processes for Co, Cu, Ni, Pt, W and four nitrides, with no silicide or aluminide among them. They were listed beforehand, but the model was then changed after runs on closely related cycles, and a few weren't calculated. In rev-vdW-DF2 it grew the metal in 13 of 15 that did (7 if every adsorbate crowds every other, and 4 in RPBE), though two of those were only a Cu precursor's own decomposition. The count stayed at 13 until more of nitrogen's steps were added, which made it 14, but that came after these results had been seen, so the gain is no test. It grew the metal in just 2 of 12 more that had been set aside as poorer tests. It grew a conducting nitride in 2 of 10 that did, and only from 450 °C. Of 28 that gave an oxide, another nitride or nothing, it wrongly grew the conductor in 11 (4 with that crowding), and nothing in 14. With O₂ or O₃ as the only co-reactant, all 12 processes of Co, Cu, Ni and W really gave oxides, but it gave the metal in 7. It was off by a mean 122 K (23% of the absolute temperature; +89 K with its sign) in 11 lowest reported temperatures of growth, most of all on the nitrides, against 79 K for guessing their median. In 11 temperatures of decomposition, many only bounds and none on Cu or Ni, it was off by 264 K (51%; +264 K), or 135 K (26%; +84 K) with graphite, against 66 K. Those figures count as 650 °C the 2 that didn't grow below that, and the 7 that didn't decompose (1 with graphite).", "Against the tabulated enthalpies of 26 whole reactions of 12 precursors (halides, carbonyls and RuO₄), for each molecule of precursor, the mean absolute error was 1.57 eV (47% of the mean size) in rev-vdW-DF2, 1.59 (47%) in r²SCAN+rVV10, 1.94 (57%) in optB88-vdW and 1.76 (52%) in RPBE. Every one was too far uphill in every method, so the methods' spread doesn't show this error. VASP repeated three of them in all but RPBE, and was a further 0.05 to 0.36 eV uphill (2% to 13% of the error). In rev-vdW-DF2, 93 differences between them of over 0.3 eV (5.1 on average) were 15% off, and 95% had the right sign. So rev-vdW-DF2 missed our pass mark (0.5 eV and 15%). For 3 that burn two precursors' ligands, the mean absolute error was 5.53 eV (8.9% of the mean size) in rev-vdW-DF2, 4.46 (7.1%) in r²SCAN+rVV10, 5.67 (9.1%) in optB88-vdW and 4.88 (7.8%) in RPBE. So rev-vdW-DF2 missed our pass mark (the same).", "Against 15 barriers of small molecules on Ru, Rh, Ir and NiAl, derived from measurements (three are those of functionals that match molecular beams, one of them RPBE), the mean absolute error was 0.41 eV (46% of the mean size) in rev-vdW-DF2, 0.50 (55%) in r²SCAN+rVV10, 0.35 (39%) in optB88-vdW and 0.16 (18%) in RPBE. On average rev-vdW-DF2 put the 7 from the gas 0.56 eV (77%) too low, the 5 splittings on the surface 0.29 eV (31%) too low and the 3 recombinations 0.28 eV (22%) too high. In rev-vdW-DF2, 29 differences between them of over 0.2 eV (0.87 on average) were 58% off, and 86% had the right sign. So rev-vdW-DF2 missed our pass mark (0.2 eV and 25%, with differences under 50% off and 85% right in sign). RPBE met it. Trends between faces are barely tested. No measured case had a halogen, a precursor or a large ligand, or was on Mo or a silicide.", "Against 9 binding energies of H, O and small molecules on Ru, Rh and Ir, derived from measurements, the mean absolute error was 0.33 eV (29% of the mean size) in rev-vdW-DF2, 0.49 (43%) in r²SCAN+rVV10, 0.33 (29%) in optB88-vdW and 0.29 (25%) in RPBE. In rev-vdW-DF2, all of them were too strong. RPBE's error is mostly that of NH₃ and two alkanes, which it binds too weakly or not at all. In rev-vdW-DF2, 7 differences between them of over 0.2 eV (0.61 on average) were 25% off, and 100% had the right sign. So rev-vdW-DF2 missed our pass mark (0.2 eV and 25%, with differences under 50% off and 85% right in sign). Trends between faces are barely tested. No measured case had a halogen, a precursor or a large ligand, or was on Mo or a compound."], "this_network": {"fragments": 117, "steps": {"with a saddle": 197, "with no saddle on their lowest proposed path": 4, "with an estimated top": 2}, "layers": 12}, "how_steps_are_given": "All are for the bare face, and count from reactants that lie apart, so crowding changes them. A rate is the constant times each reactant's coverage, and a landing's is for one site at its dose's pressure. The bonds and the prefactor are rev-vdW-DF2's, and the prefactor goes with the electronic barrier at 300 °C. The lists of fastest steps rank only scissions, chosen transfers and desorption, and not additions or most other reverse steps, which may be faster.", "cycle": {"simulation": "rev-vdW-DF2's at 300 °C", "outcome": "self-limited growth", "its last cycle's balance for each Ru atom, to two figures, without traces but with side reactions, which an endless supply of gas can make huge": "Ru(CH2CHCHCH2)(PhEt)(g) + 7e+06 O3(g) → Ru(s) + 0.21 PhEt(g) + 0.22 cyclo[C(CHCH2)CHCHCHCHCH](g) + 7.5 CO2(g) + 0.9 CO(g) + 3.6 H2(g) + 1e+07 O2(g) + 2.4 H2O(g)", "doubt": "For its gases to leave at 300 °C, the model's crowding has to weaken their binding: cyclo[C(CHCH2)CHCHCHCHCH]'s by at least 1.7 eV. On a real face they may stay, or react in another way.", "route": "One closed route along that cycle's net flows, for one unit of Ru. Others run beside it, so its net reaction needn't be the balance.", "net": {"reaction": "Ru(CH2CHCHCH2)(PhEt)(g) + 26/3 O3(g) → Ru(s) + 12 CO2(g) + 6 H2(g) + 2 H2O(g)", "electronic energy, and free energy at 200, 300 and 400 °C with each gas at 1 bar, in eV": {"rev-vdW-DF2": [-63.71, -70.72, -72.04, -73.36], "r²SCAN+rVV10": [-66.94, -73.94, -75.26, -76.58], "optB88-vdW": [-64.39, -71.4, -72.72, -74.04], "RPBE": [-64.6, -71.61, -72.93, -74.25]}, "agreement": "The functionals agree on the sign at 300 °C, where they differ by up to 3.22 eV, or 4% of its mean size.", "by_other_methods": {"about": "Enthalpy at 298 K, partly from measurement. The gases and the solid's free atoms are in each method, in Gaussians, with rev-vdW-DF2's vibrations. It has no spin–orbit coupling, whose lowering of a heavy atom would put deposition further downhill. No rate or simulation uses it. Against the tabulated enthalpies of 12 reductions of gaseous halides and oxides by H₂, the mean absolute error was 0.46 eV (20% of the mean size) in ωB97M-V, 0.55 (23%) in ωB97M(2) and 0.35 (15%) in CCSD(T). So ωB97M-V missed our pass mark (0.5 eV and 15%). On the 26 reactions by which the slabs' methods were checked, the mean absolute error was 0.72 eV (21% of the mean size) in ωB97M-V, 0.85 (25%) in ωB97M(2) and 0.32 (9.4%) in CCSD(T). On the 3 that burn ligands, the mean absolute error was 1.68 eV (2.7% of the mean size) in ωB97M-V, 1.68 (2.7%) in ωB97M(2) and 0.32 (2.1%) in CCSD(T) (on the 1 that gave a value). No scored case had Rh or Ir.", "enthalpy_at_25_°C_eV": {"CCSD(T)": -69.12, "ωB97M-V": -71.47, "ωB97M(2)": -70.68}}}, "doses": [{"dose": "Ru(CH2CHCHCH2)(PhEt)", "sum": "Ru(CH2CHCHCH2)(PhEt)(g) → Ru(s) + CCHC(C)CHC* + 2 CCHC* + 6 H2(g)", "steps": [{"step": "Ru(CH2CHCHCH2)(PhEt)(g) → Ru(CH2CHCHCH2)(PhEt)*", "rev-vdW-DF2": [-5.04, 0.0, 3.7, 3.7, 3.6], "r²SCAN+rVV10": [-5.69, 0.0, 3.7, 3.7, 3.6], "optB88-vdW": [-4.84, 0.0, 3.7, 3.7, 3.6], "RPBE": [-1.96, 0.0, 3.7, 3.7, 3.6]}, {"step": "Ru(CH2CHCHCH2)(PhEt)* → Ru(cyclo[C(CHCH3)CHCHCHCHCH])(CH2CHCHCH2)* + H*", "rev-vdW-DF2": [-0.62, 0.59, 7.8, 8.6, 9.2], "r²SCAN+rVV10": [-0.71, 0.61, 7.6, 8.5, 9.1], "optB88-vdW": [-0.6, 0.69, 6.8, 7.8, 8.5], "RPBE": [-0.4, 0.88, 4.8, 6.1, 7.1], "bonds_at_the_saddle": "C–H 1.53 Å", "log10_prefactor": 13.8}, {"step": "Ru(cyclo[C(CHCH3)CHCHCHCHCH])(CH2CHCHCH2)* → Ru(CH2CHCHCH2)* + cyclo[C(CHCH3)CHCHCHCHCH]*", "note": "Its lowest proposed path only rose, with no saddle, so the barrier is a lower bound for that path.", "rev-vdW-DF2": [-0.36, 0.14, 11.5, 11.8, 11.9], "r²SCAN+rVV10": [-0.37, 0.11, 11.8, 12.0, 12.1], "optB88-vdW": [-0.39, 0.16, 11.3, 11.5, 11.7], "RPBE": [-0.47, 0.19, 11.0, 11.3, 11.5], "log10_prefactor": 13.0}, {"step": "cyclo[C(CHCH3)CHCHCHCHCH]* → cyclo[C(CHCH2)CHCHCHCHCH]* + H*", "rev-vdW-DF2": [-0.55, 0.36, 10.5, 10.9, 11.2], "r²SCAN+rVV10": [-0.67, 0.34, 10.7, 11.0, 11.3], "optB88-vdW": [-0.42, 0.51, 8.9, 9.6, 10.1], "RPBE": [-0.34, 0.54, 8.6, 9.4, 9.9], "bonds_at_the_saddle": "C–H 1.44 Å", "log10_prefactor": 14.1}, {"step": "cyclo[C(CHCH2)CHCHCHCHCH]* → cyclo[C(CHCH)CHCHCHCHCH]* + H*", "rev-vdW-DF2": [-0.22, 0.42, 9.8, 10.4, 10.8], "r²SCAN+rVV10": [-0.27, 0.43, 9.7, 10.3, 10.7], "optB88-vdW": [-0.16, 0.46, 9.3, 10.0, 10.5], "RPBE": [-0.16, 0.47, 9.3, 10.0, 10.4], "bonds_at_the_saddle": "C–H 1.63 Å", "log10_prefactor": 14.1}, {"step": "cyclo[C(CHCH)CHCHCHCHCH]* → cyclo[C(CHC)CHCHCHCHCH]* + H*", "rev-vdW-DF2": [-0.43, 0.38, 10.2, 10.7, 11.1], "r²SCAN+rVV10": [-0.52, 0.37, 10.3, 10.8, 11.2], "optB88-vdW": [-0.27, 0.48, 9.1, 9.8, 10.3], "RPBE": [-0.34, 0.47, 9.2, 9.9, 10.4], "bonds_at_the_saddle": "C–H 1.57 Å", "log10_prefactor": 14.0}, {"step": "cyclo[C(CHC)CHCHCHCHCH]* → cyclo[C(CHC)CHCCHCHCH]* + H*", "rev-vdW-DF2": [0.23, 0.83, 6.1, 7.4, 8.2], "r²SCAN+rVV10": [0.18, 0.85, 5.9, 7.2, 8.1], "optB88-vdW": [0.36, 0.96, 4.8, 6.3, 7.3], "RPBE": [0.39, 1.01, 4.3, 5.8, 6.9], "bonds_at_the_saddle": "C–H 1.64 Å", "log10_prefactor": 14.7}, {"step": "cyclo[C(CHC)CHCCHCHCH]* → cyclo[C(CHC)CCCHCHCH]* + H*", "rev-vdW-DF2": [-0.19, 0.62, 7.6, 8.6, 9.3], "r²SCAN+rVV10": [-0.26, 0.63, 7.5, 8.5, 9.3], "optB88-vdW": [-0.15, 0.65, 7.3, 8.4, 9.1], "RPBE": [-0.17, 0.65, 7.3, 8.4, 9.1], "bonds_at_the_saddle": "C–H 1.53 Å", "log10_prefactor": 14.1}, {"step": "cyclo[C(CHC)CCCHCHCH]* → CCHCHCHC(C)CHC*", "rev-vdW-DF2": [-0.38, 1.23, 0.9, 3.1, 4.7], "r²SCAN+rVV10": [-0.47, 1.34, -0.3, 2.2, 3.9], "optB88-vdW": [-0.25, 1.09, 2.3, 4.3, 5.7], "RPBE": [-0.36, 0.73, 6.2, 7.5, 8.5], "bonds_at_the_saddle": "C–C 2.37 Å", "log10_prefactor": 13.9}, {"step": "CCHCHCHC(C)CHC* → CCHC(C)CHCCHC* + H*", "rev-vdW-DF2": [-0.43, 0.83, 5.9, 7.2, 8.1], "r²SCAN+rVV10": [-0.49, 0.88, 5.4, 6.8, 7.8], "optB88-vdW": [-0.35, 0.95, 4.6, 6.1, 7.2], "RPBE": [-0.38, 0.92, 4.9, 6.4, 7.5], "bonds_at_the_saddle": "C–H 1.53 Å", "log10_prefactor": 14.5}, {"step": "CCHC(C)CHCCHC* → CCHC(C)CHC* + CHC*", "rev-vdW-DF2": [-0.15, 0.94, 4.0, 5.7, 6.9], "r²SCAN+rVV10": [-0.25, 0.93, 4.1, 5.7, 6.9], "optB88-vdW": [-0.07, 1.0, 3.3, 5.1, 6.4], "RPBE": [-0.14, 1.03, 3.0, 4.9, 6.2], "bonds_at_the_saddle": "C–C 1.93 Å", "log10_prefactor": 13.9}, {"step": "Ru(CH2CHCHCH2)* → Ru(CH2CHCHCH)* + H*", "rev-vdW-DF2": [-0.37, 0.3, 11.0, 11.3, 11.5], "r²SCAN+rVV10": [-0.49, 0.25, 11.5, 11.7, 11.9], "optB88-vdW": [-0.19, 0.47, 9.2, 9.8, 10.2], "RPBE": [-0.26, 0.42, 9.8, 10.3, 10.6], "bonds_at_the_saddle": "C–H 1.52 Å", "log10_prefactor": 14.0}, {"step": "Ru(CH2CHCHCH)* → Ru* + CH2CHCHCH*", "rev-vdW-DF2": [-0.13, 0.71, 5.4, 6.7, 7.6], "r²SCAN+rVV10": [-0.1, 0.78, 4.7, 6.1, 7.1], "optB88-vdW": [-0.13, 0.72, 5.3, 6.6, 7.5], "RPBE": [0.06, 0.94, 3.0, 4.7, 5.9], "bonds_at_the_saddle": "Ru–C 2.93 Å", "log10_prefactor": 12.9}, {"step": "CH2CHCHCH* → CH2CHCHC* + H*", "rev-vdW-DF2": [-0.67, 0.22, 11.6, 11.8, 12.0], "r²SCAN+rVV10": [-0.75, 0.22, 11.6, 11.9, 12.0], "optB88-vdW": [-0.57, 0.26, 11.2, 11.5, 11.7], "RPBE": [-0.61, 0.24, 11.4, 11.7, 11.9], "bonds_at_the_saddle": "C–H 1.59 Å", "log10_prefactor": 13.8}, {"step": "CH2CHCHC* → CHCHCHC* + H*", "rev-vdW-DF2": [-0.44, 0.37, 10.1, 10.7, 11.1], "r²SCAN+rVV10": [-0.5, 0.4, 9.8, 10.4, 10.9], "optB88-vdW": [-0.34, 0.41, 9.7, 10.3, 10.8], "RPBE": [-0.35, 0.39, 9.9, 10.5, 10.9], "bonds_at_the_saddle": "C–H 1.65 Å", "log10_prefactor": 13.9}, {"step": "CHCHCHC* → CHCHC* + CH*", "rev-vdW-DF2": [-0.5, 0.75, 5.3, 6.7, 7.6], "r²SCAN+rVV10": [-0.63, 0.78, 5.1, 6.5, 7.5], "optB88-vdW": [-0.41, 0.79, 4.9, 6.4, 7.4], "RPBE": [-0.47, 0.77, 5.2, 6.5, 7.5], "bonds_at_the_saddle": "C–C 1.90 Å", "log10_prefactor": 13.3}, {"step": "CHCHC* → CHC* + CH*", "rev-vdW-DF2": [-0.67, 0.54, 7.8, 8.7, 9.4], "r²SCAN+rVV10": [-0.75, 0.58, 7.4, 8.4, 9.1], "optB88-vdW": [-0.62, 0.59, 7.3, 8.3, 9.0], "RPBE": [-0.63, 0.58, 7.4, 8.4, 9.1], "bonds_at_the_saddle": "C–C 1.81 Å", "log10_prefactor": 13.5}, {"step": "CH* → C* + H*", "times": "2", "rev-vdW-DF2": [-0.12, 0.9, 5.1, 6.6, 7.6], "r²SCAN+rVV10": [-0.23, 0.88, 5.3, 6.8, 7.8], "optB88-vdW": [-0.03, 1.01, 4.0, 5.7, 6.8], "RPBE": [-0.03, 0.97, 4.4, 6.0, 7.1], "bonds_at_the_saddle": "C–H 1.47 Å", "log10_prefactor": 14.5}, {"step": "CHC* + C* → CCHC*", "times": "2", "rev-vdW-DF2": [0.81, 1.11, 1.0, 3.1, 4.5], "r²SCAN+rVV10": [0.95, 1.25, -0.5, 1.8, 3.5], "optB88-vdW": [0.78, 1.1, 1.1, 3.2, 4.6], "RPBE": [0.77, 1.09, 1.3, 3.3, 4.7], "bonds_at_the_saddle": "C–C 1.91 Å", "log10_prefactor": 12.8}, {"step": "2 H* → H2*, with no saddle by assumption", "times": "6", "note": "Many starts of H2* fell apart as they relaxed on the learned potential PET-MAD, so the simulation lets it split and rejoin with no saddle, beside any path that has one. DFT didn't test that.", "reaction_energy_eV": {"rev-vdW-DF2": 0.81, "r²SCAN+rVV10": 0.92, "optB88-vdW": 0.74, "RPBE": 0.74}}, {"step": "H2* → H2(g)", "times": "6", "rev-vdW-DF2": [0.53, 0.53, 9.0, 9.9, 10.5], "r²SCAN+rVV10": [0.68, 0.68, 7.4, 8.6, 9.4], "optB88-vdW": [0.47, 0.47, 9.6, 10.4, 10.9], "RPBE": [0.32, 0.32, 11.3, 11.8, 12.1], "log10_prefactor": 14.6}, {"step": "Ru* → Ru(s)", "reaction_energy_eV": {"rev-vdW-DF2": -0.82, "r²SCAN+rVV10": -0.86, "optB88-vdW": -0.75, "RPBE": -0.7}}]}, {"dose": "O3", "sum": "CCHC(C)CHC* + 26/3 O3(g) + 2 CCHC* → 12 CO2(g) + 2 H2O(g)", "steps": [{"step": "O3(g) → 3 O*", "times": "26/3", "note": "No minimum was found for O3*, whose pieces stand for it.", "rev-vdW-DF2": [-10.74, 0.0, 5.1, 5.0, 5.0], "r²SCAN+rVV10": [-11.52, 0.0, 5.1, 5.0, 5.0], "optB88-vdW": [-10.78, 0.0, 5.1, 5.0, 5.0], "RPBE": [-9.54, 0.0, 5.1, 5.0, 5.0]}, {"step": "CCHC* → CHC* + C*", "times": "2", "rev-vdW-DF2": [-0.81, 0.31, 10.1, 10.6, 11.0], "r²SCAN+rVV10": [-0.95, 0.3, 10.1, 10.7, 11.1], "optB88-vdW": [-0.78, 0.31, 10.0, 10.6, 11.0], "RPBE": [-0.77, 0.32, 10.0, 10.5, 10.9], "bonds_at_the_saddle": "C–C 1.91 Å", "log10_prefactor": 13.3}, {"step": "CCHC(C)CHC* + O* → CCHC(C)CH(C)O*", "rev-vdW-DF2": [1.68, 1.92, -7.4, -3.8, -1.3], "r²SCAN+rVV10": [1.8, 2.1, -9.3, -5.4, -2.7], "optB88-vdW": [1.68, 1.91, -7.2, -3.7, -1.2], "RPBE": [1.71, 1.96, -7.8, -4.2, -1.6], "bonds_at_the_saddle": "C–O 1.86 Å", "log10_prefactor": 13.1}, {"step": "CCHC(C)CH(C)O* → CCHC(C)CHO* + C*", "rev-vdW-DF2": [-1.04, 0.5, 8.4, 9.3, 9.9], "r²SCAN+rVV10": [-1.2, 0.5, 8.4, 9.3, 9.9], "optB88-vdW": [-1.08, 0.47, 8.7, 9.5, 10.1], "RPBE": [-1.21, 0.44, 9.0, 9.8, 10.4], "bonds_at_the_saddle": "C–C 2.01 Å", "log10_prefactor": 13.7}, {"step": "CCHC(C)CHO* → CCHC(C)CO* + H*", "rev-vdW-DF2": [0.07, 0.78, 6.7, 7.9, 8.7], "r²SCAN+rVV10": [0.04, 0.79, 6.6, 7.8, 8.6], "optB88-vdW": [0.19, 0.91, 5.3, 6.8, 7.7], "RPBE": [0.06, 0.93, 5.1, 6.5, 7.6], "bonds_at_the_saddle": "C–H 1.60 Å", "log10_prefactor": 14.7}, {"step": "CCHC(C)CO* → CCHCC* + CO*", "rev-vdW-DF2": [-0.64, 0.56, 8.1, 9.1, 9.8], "r²SCAN+rVV10": [-0.75, 0.56, 8.0, 9.0, 9.7], "optB88-vdW": [-0.61, 0.51, 8.6, 9.5, 10.1], "RPBE": [-0.61, 0.52, 8.5, 9.4, 10.1], "bonds_at_the_saddle": "C–C 2.12 Å", "log10_prefactor": 14.0}, {"step": "CCHCC* + O* → CCHC(C)O*", "rev-vdW-DF2": [0.5, 1.64, -4.3, -1.3, 0.9], "r²SCAN+rVV10": [0.61, 1.81, -6.1, -2.7, -0.4], "optB88-vdW": [0.47, 1.64, -4.3, -1.2, 0.9], "RPBE": [0.21, 1.72, -5.1, -1.9, 0.3], "bonds_at_the_saddle": "C–O 2.01 Å", "log10_prefactor": 13.2}, {"step": "CCHC(C)O* → CCO* + CHC*", "rev-vdW-DF2": [-0.35, 0.76, 6.0, 7.4, 8.3], "r²SCAN+rVV10": [-0.42, 0.8, 5.6, 7.0, 8.0], "optB88-vdW": [-0.35, 0.75, 6.0, 7.4, 8.3], "RPBE": [-0.38, 0.81, 5.4, 6.9, 7.9], "bonds_at_the_saddle": "C–C 2.05 Å", "log10_prefactor": 14.0}, {"step": "CCO* → CO* + C*", "rev-vdW-DF2": [-0.98, 0.49, 8.1, 8.9, 9.5], "r²SCAN+rVV10": [-1.14, 0.44, 8.6, 9.3, 9.8], "optB88-vdW": [-0.84, 0.61, 6.8, 7.8, 8.6], "RPBE": [-0.78, 0.59, 7.0, 8.0, 8.7], "bonds_at_the_saddle": "C–C 1.67 Å", "log10_prefactor": 13.2}, {"step": "CHC* + O* → CHCO*", "times": "3", "rev-vdW-DF2": [0.94, 1.72, -5.5, -2.3, -0.1], "r²SCAN+rVV10": [0.98, 1.86, -7.0, -3.6, -1.1], "optB88-vdW": [0.91, 1.64, -4.6, -1.6, 0.6], "RPBE": [0.93, 1.72, -5.6, -2.4, -0.1], "bonds_at_the_saddle": "C–O 1.89 Å", "log10_prefactor": 12.8}, {"step": "CHCO* → CO* + CH*", "times": "3", "rev-vdW-DF2": [-1.21, 0.44, 8.9, 9.8, 10.3], "r²SCAN+rVV10": [-1.23, 0.53, 8.0, 9.0, 9.6], "optB88-vdW": [-1.2, 0.41, 9.2, 10.0, 10.5], "RPBE": [-1.37, 0.18, 11.7, 12.1, 12.3], "bonds_at_the_saddle": "C–C 1.73 Å", "log10_prefactor": 13.6}, {"step": "CH* + O* → HCO*", "times": "3", "rev-vdW-DF2": [1.33, 1.9, -7.3, -3.7, -1.2], "r²SCAN+rVV10": [1.44, 2.04, -8.8, -5.0, -2.3], "optB88-vdW": [1.26, 1.81, -6.4, -3.0, -0.6], "RPBE": [1.3, 1.89, -7.3, -3.7, -1.2], "bonds_at_the_saddle": "C–O 1.90 Å", "log10_prefactor": 12.9}, {"step": "HCO* → CO* + H*", "times": "3", "rev-vdW-DF2": [-0.67, 0.53, 9.0, 9.8, 10.4], "r²SCAN+rVV10": [-0.71, 0.48, 9.5, 10.3, 10.8], "optB88-vdW": [-0.6, 0.59, 8.3, 9.2, 9.9], "RPBE": [-0.81, 0.52, 9.1, 9.9, 10.5], "bonds_at_the_saddle": "C–H 1.49 Å", "log10_prefactor": 14.5}, {"step": "C* + O* → CO*", "times": "4", "rev-vdW-DF2": [0.78, 2.29, -10.9, -6.7, -3.7], "r²SCAN+rVV10": [0.95, 2.45, -12.6, -8.1, -4.9], "optB88-vdW": [0.69, 2.28, -10.8, -6.6, -3.6], "RPBE": [0.52, 2.25, -10.5, -6.4, -3.4], "bonds_at_the_saddle": "C–O 1.76 Å", "log10_prefactor": 13.4}, {"step": "CO* + O* → CO2*", "times": "12", "rev-vdW-DF2": [1.28, 1.52, -3.3, -0.5, 1.5], "r²SCAN+rVV10": [1.24, 1.58, -4.0, -1.0, 1.0], "optB88-vdW": [1.27, 1.46, -2.7, 0.1, 2.0], "RPBE": [1.4, 1.51, -3.2, -0.4, 1.6], "bonds_at_the_saddle": "C–O 1.68 Å", "log10_prefactor": 12.9}, {"step": "CO2* → CO2(g)", "times": "12", "rev-vdW-DF2": [0.86, 0.86, 7.4, 9.0, 10.1], "r²SCAN+rVV10": [1.14, 1.14, 4.4, 6.5, 8.0], "optB88-vdW": [0.79, 0.79, 8.1, 9.6, 10.6], "RPBE": [-0.15, 0.0, 13.0, 13.1, 13.1], "log10_prefactor": 16.5}, {"step": "H* + O* → OH*", "times": "4", "rev-vdW-DF2": [0.59, 1.33, -0.3, 2.1, 3.8], "r²SCAN+rVV10": [0.61, 1.43, -1.4, 1.2, 3.0], "optB88-vdW": [0.55, 1.32, -0.2, 2.1, 3.8], "RPBE": [0.6, 1.34, -0.4, 2.0, 3.7], "bonds_at_the_saddle": "O–H 1.35 Å", "log10_prefactor": 13.8}, {"step": "2 OH* → H2O* + O*", "times": "2", "rev-vdW-DF2": [0.23, 0.61, 6.4, 7.5, 8.3], "r²SCAN+rVV10": [0.36, 0.72, 5.2, 6.5, 7.4], "optB88-vdW": [0.21, 0.56, 6.9, 7.9, 8.6], "RPBE": [-0.07, 0.46, 8.0, 8.8, 9.4], "bonds_at_the_saddle": "O–H 1.05 Å, H–O 1.48 Å", "log10_prefactor": 12.8}, {"step": "H2O* → H2O(g)", "times": "2", "rev-vdW-DF2": [0.65, 0.65, 8.6, 9.6, 10.3], "r²SCAN+rVV10": [0.78, 0.78, 7.3, 8.5, 9.4], "optB88-vdW": [0.66, 0.66, 8.5, 9.6, 10.2], "RPBE": [0.26, 0.26, 12.8, 13.1, 13.1], "log10_prefactor": 15.4}]}]}, "competing_reactions": {"fastest_steps_of_each_reactant_and_ligand": {"Ru(CH2CHCHCH2)(PhEt)*": [{"step": "Ru(CH2CHCHCH2)(PhEt)* → Ru(PhEt)* + CH2CHCHCH2*", "rev-vdW-DF2": [-0.1, 0.12, 11.3, 11.6, 11.8], "r²SCAN+rVV10": [-0.11, 0.11, 11.4, 11.7, 11.9], "optB88-vdW": [-0.18, 0.1, 11.5, 11.7, 11.9], "RPBE": [-0.62, 0.12, 11.3, 11.6, 11.8], "bonds_at_the_saddle": "Ru–C 2.69 Å", "log10_prefactor": 12.7}, {"step": "Ru(CH2CHCHCH2)(PhEt)* → Ru(CH2CHCHCH2)* + PhEt*", "rev-vdW-DF2": [-0.35, 0.12, 11.3, 11.5, 11.6], "r²SCAN+rVV10": [-0.39, 0.07, 11.9, 12.0, 12.0], "optB88-vdW": [-0.35, 0.18, 10.7, 11.0, 11.2], "RPBE": [-0.36, 0.3, 9.4, 9.9, 10.3], "bonds_at_the_saddle": "Ru–C 2.57 Å", "log10_prefactor": 12.6}, {"step": "Ru(CH2CHCHCH2)(PhEt)* → Ru(CH2CHCHCH)(PhEt)* + H*", "rev-vdW-DF2": [-0.06, 0.34, 10.6, 11.0, 11.3], "r²SCAN+rVV10": [-0.11, 0.34, 10.5, 11.0, 11.3], "optB88-vdW": [-0.01, 0.4, 9.9, 10.5, 10.9], "RPBE": [-0.01, 0.39, 10.0, 10.5, 10.9], "bonds_at_the_saddle": "C–H 1.64 Å", "log10_prefactor": 14.0}, {"step": "Ru(CH2CHCHCH2)(PhEt)* → Ru(CH2CHCHCH2)(PhEt)(g)", "rev-vdW-DF2": [5.04, 5.04, -36.2, -26.6, -19.9], "r²SCAN+rVV10": [5.69, 5.69, -43.1, -32.3, -24.8], "optB88-vdW": [4.84, 4.84, -34.0, -24.9, -18.5], "RPBE": [1.96, 1.96, -3.3, 0.5, 3.1], "log10_prefactor": 17.7}], "CH2CHCHCH2*": [{"step": "CH2CHCHCH2* → CH2CHCHCH* + H*", "rev-vdW-DF2": [-0.34, 0.3, 10.9, 11.4, 11.6], "r²SCAN+rVV10": [-0.4, 0.31, 10.9, 11.3, 11.6], "optB88-vdW": [-0.28, 0.35, 10.5, 11.0, 11.3], "RPBE": [-0.28, 0.35, 10.5, 11.0, 11.3], "bonds_at_the_saddle": "C–H 1.61 Å", "log10_prefactor": 14.0}, {"step": "CH2CHCHCH2* + O* → CH2CHCHCH* + OH*", "rev-vdW-DF2": [0.25, 1.34, 0.2, 2.5, 4.2], "r²SCAN+rVV10": [0.21, 1.45, -1.0, 1.5, 3.3], "optB88-vdW": [0.27, 1.32, 0.4, 2.7, 4.3], "RPBE": [0.32, 1.31, 0.5, 2.8, 4.4], "bonds_at_the_saddle": "C–H 1.37 Å, H–O 1.36 Å", "log10_prefactor": 14.3}, {"step": "CH2CHCHCH2* → CH2CHCHCH2(g)", "rev-vdW-DF2": [2.75, 2.75, -11.4, -6.2, -2.6], "r²SCAN+rVV10": [3.19, 3.19, -16.0, -10.0, -5.8], "optB88-vdW": [2.52, 2.52, -8.9, -4.1, -0.8], "RPBE": [1.27, 1.27, 4.4, 6.8, 8.5], "log10_prefactor": 18.0}], "PhEt*": [{"step": "PhEt* → cyclo[C(CHCH3)CHCHCHCHCH]* + H*", "rev-vdW-DF2": [-0.63, 0.11, 12.7, 12.8, 12.8], "r²SCAN+rVV10": [-0.69, 0.09, 12.9, 13.0, 13.0], "optB88-vdW": [-0.63, 0.17, 12.0, 12.2, 12.4], "RPBE": [-0.51, 0.22, 11.6, 11.8, 12.0], "bonds_at_the_saddle": "C–H 1.44 Å", "log10_prefactor": 13.7}, {"step": "PhEt* + O* → cyclo[C(CHCH3)CHCHCHCHCH]* + OH*", "rev-vdW-DF2": [-0.04, 1.3, 0.7, 2.9, 4.5], "r²SCAN+rVV10": [-0.09, 1.34, 0.2, 2.5, 4.1], "optB88-vdW": [-0.08, 1.32, 0.4, 2.7, 4.3], "RPBE": [0.09, 1.43, -0.7, 1.7, 3.5], "bonds_at_the_saddle": "C–H 1.48 Å, H–O 1.28 Å", "log10_prefactor": 14.3}, {"step": "PhEt* → PhEt(g)", "rev-vdW-DF2": [2.81, 2.81, -11.5, -6.2, -2.5], "r²SCAN+rVV10": [3.26, 3.26, -16.3, -10.2, -5.9], "optB88-vdW": [2.56, 2.56, -8.8, -4.0, -0.6], "RPBE": [0.59, 0.59, 12.1, 13.1, 13.1], "log10_prefactor": 18.5}]}, "the_precursor_alone": {"gases_given_off_less_taken_up_per_nm2": {"H2(g)": 10, "Ru(CH2CHCHCH2)(PhEt)(g)": -2.0, "cyclo[C(CHCH2)CHCHCHCHCH](g)": 0.57, "CH2CHCHCH2(g)": 0.039, "PhEt(g)": 0.0081}, "left_on_each_nm2": {"CCHC(C)CHC*": 2.6, "CCHC(C)CHCCHC*": 0.42, "C2*": 0.13}, "doubt": "On a real face they may stay, or react in another way.", "one_of_its_routes": "Ru(CH2CHCHCH2)(PhEt)(g) → Ru(s) + cyclo[C(CHCH2)CHCHCHCHCH](g) + 2/3 CCHC(C)CHC* + 10/3 H2(g)", "steps": [{"step": "Ru(CH2CHCHCH2)(PhEt)(g) → Ru(CH2CHCHCH2)(PhEt)*", "values": "as above"}, {"step": "Ru(CH2CHCHCH2)(PhEt)* → Ru(cyclo[C(CHCH3)CHCHCHCHCH])(CH2CHCHCH2)* + H*", "values": "as above"}, {"step": "Ru(cyclo[C(CHCH3)CHCHCHCHCH])(CH2CHCHCH2)* → Ru(CH2CHCHCH2)* + cyclo[C(CHCH3)CHCHCHCHCH]*", "values": "as above"}, {"step": "cyclo[C(CHCH3)CHCHCHCHCH]* → cyclo[C(CHCH2)CHCHCHCHCH]* + H*", "values": "as above"}, {"step": "cyclo[C(CHCH2)CHCHCHCHCH]* → cyclo[C(CHCH2)CHCHCHCHCH](g)", "rev-vdW-DF2": [4.04, 4.04, -23.5, -16.0, -10.7], "r²SCAN+rVV10": [4.58, 4.58, -29.2, -20.6, -14.7], "optB88-vdW": [3.76, 3.76, -20.5, -13.4, -8.5], "RPBE": [1.72, 1.72, 1.2, 4.5, 6.7], "log10_prefactor": 19.6}, {"step": "Ru(CH2CHCHCH2)* → Ru(CH2CHCHCH)* + H*", "values": "as above"}, {"step": "Ru(CH2CHCHCH)* → Ru* + CH2CHCHCH*", "values": "as above"}, {"step": "CH2CHCHCH* → CH2CHCHC* + H*", "values": "as above"}, {"step": "CH2CHCHC* → CHCHCHC* + H*", "values": "as above"}, {"step": "CHCHCHC* → CCHCHC* + H*", "rev-vdW-DF2": [-0.44, 0.45, 9.6, 10.3, 10.8], "r²SCAN+rVV10": [-0.53, 0.48, 9.3, 10.1, 10.6], "optB88-vdW": [-0.38, 0.47, 9.4, 10.1, 10.6], "RPBE": [-0.38, 0.45, 9.7, 10.3, 10.8], "bonds_at_the_saddle": "C–H 1.65 Å", "log10_prefactor": 14.3}, {"step": "CCHCHC* → 2 CHC*", "rev-vdW-DF2": [0.2, 1.47, -1.1, 1.5, 3.4], "r²SCAN+rVV10": [0.11, 1.52, -1.6, 1.1, 3.0], "optB88-vdW": [0.28, 1.5, -1.4, 1.2, 3.1], "RPBE": [0.21, 1.53, -1.7, 1.0, 2.9], "bonds_at_the_saddle": "C–C 2.02 Å", "log10_prefactor": 14.5}, {"step": "CHC* → CH* + C*", "times": "2/3", "rev-vdW-DF2": [-1.05, 0.52, 7.7, 8.6, 9.2], "r²SCAN+rVV10": [-1.2, 0.52, 7.7, 8.6, 9.2], "optB88-vdW": [-0.97, 0.58, 7.0, 8.1, 8.8], "RPBE": [-0.96, 0.55, 7.3, 8.3, 9.0], "bonds_at_the_saddle": "C–C 1.92 Å", "log10_prefactor": 13.2}, {"step": "2 CHC* → CHCCHC*", "times": "2/3", "rev-vdW-DF2": [0.27, 1.19, 0.2, 2.4, 4.0], "r²SCAN+rVV10": [0.38, 1.3, -1.1, 1.4, 3.1], "optB88-vdW": [0.16, 1.1, 1.1, 3.2, 4.6], "RPBE": [0.22, 1.21, -0.1, 2.2, 3.8], "bonds_at_the_saddle": "C–C 2.36 Å", "log10_prefactor": 12.8}, {"step": "CH* → C* + H*", "times": "2/3", "values": "as above"}, {"step": "CHCCHC* + C* → CCHCCHC*", "times": "2/3", "rev-vdW-DF2": [0.76, 1.24, -0.3, 2.0, 3.6], "r²SCAN+rVV10": [0.91, 1.33, -1.2, 1.2, 3.0], "optB88-vdW": [0.72, 1.28, -0.7, 1.7, 3.4], "RPBE": [0.72, 1.27, -0.7, 1.7, 3.4], "bonds_at_the_saddle": "C–C 1.89 Å", "log10_prefactor": 12.9}, {"step": "CCHCCHC* + C* → CCHC(C)CHC*", "times": "2/3", "rev-vdW-DF2": [0.12, 1.79, -5.9, -2.5, -0.2], "r²SCAN+rVV10": [0.23, 2.0, -8.1, -4.4, -1.8], "optB88-vdW": [0.04, 1.71, -5.0, -1.8, 0.4], "RPBE": [0.1, 1.76, -5.5, -2.2, 0.1], "bonds_at_the_saddle": "C–C 2.19 Å", "log10_prefactor": 13.2}, {"step": "2 H* → H2*, with no saddle by assumption", "times": "10/3", "values": "as above"}, {"step": "H2* → H2(g)", "times": "10/3", "values": "as above"}, {"step": "Ru* → Ru(s)", "values": "as above"}]}, "by_thermodynamics": {"about": "Each reactant's most favourable overall reaction by itself or with the film, whatever its rate, among the calculated solids and this network's gases, by rev-vdW-DF2's free energy at 300 °C.", "Ru(CH2CHCHCH2)(PhEt)": {"reaction": "Ru(CH2CHCHCH2)(PhEt)(g) → Ru(s) + 8 C(s) + 4 CH4(g)", "electronic energy, and free energy at 200, 300 and 400 °C with each gas at 1 bar, in eV": {"rev-vdW-DF2": [-5.2, -7.1, -7.46, -7.79], "r²SCAN+rVV10": [-5.33, -7.23, -7.58, -7.92], "optB88-vdW": [-5.32, -7.23, -7.58, -7.91], "RPBE": [-4.37, -6.28, -6.63, -6.97]}, "agreement": "The functionals agree on the sign at 300 °C, where they differ by up to 0.95 eV, or 13% of its mean size."}, "O3": {"reaction": "3/2 Ru(s) + O3(g) → 3/2 RuO2(s)", "electronic energy, and free energy at 200, 300 and 400 °C with each gas at 1 bar, in eV": {"rev-vdW-DF2": [-6.59, -5.51, -5.3, -5.09], "r²SCAN+rVV10": [-7.4, -6.32, -6.11, -5.9], "optB88-vdW": [-7.05, -5.96, -5.75, -5.54], "RPBE": [-5.23, -4.15, -3.94, -3.73]}, "agreement": "The functionals agree on the sign at 300 °C, where they differ by up to 2.17 eV, or 41% of its mean size."}}, "decomposition_in_the_gas": {"method": "Single points in Gaussian bases in our DFT code, on PBE0-D3(BJ) structures, for the single steps that a search with the learned potential OrbMol-v2 found likeliest. Saddles have transition-state theory's rates, and bonds that break without one a ceiling, from rejoining at every collision. The rates are for 10 Pa of the vapour in 100 Pa of N2, and are forward ones alone, so less is lost where the products rejoin. Surfaces, chains and routes of several steps aren't counted, and can be far faster. Against 5 measured rates of silanes' and aluminium alkyls' eliminations at high pressure, the rates were off by a mean factor of 18.1 in ωB97M-V, 19.8 in PBE0-D3(BJ) and 86.0 in r²SCAN-D4. As free-energy barriers, in ωB97M-V, 8 differences between them of over 0.2 eV (0.68 on average) were 29% off, and 100% had the right sign. So ωB97M-V missed our pass mark (tenfold, with differences under 50% off and 85% right in sign). No transition metal's rate was checked, nor the slowing at low pressure. These rates aren't in the simulation.", "Ru(CH2CHCHCH2)(PhEt)": {"fastest_at_400_°C": "Ru(CH2CHCHCH2)(PhEt) → Ru(CH2CHCHCH2) + PhEt", "doubts": ["Some of these results are doubtful; see the notes after them."], "log10 of a ceiling on the calculated channels' forward rate per second at 200, 300 and 400 °C": {"ωB97M-V": [-13.3, -7.5, -3.5], "PBE0-D3(BJ)": [-13.3, -7.5, -3.5], "r²SCAN-D4": [-14.3, -8.4, -4.2], "ωB97M(2)": [-19.7, -12.8, -8.0], "CCSD(T)": [-17.3, -10.8, -6.2]}, "notes_on_the_results": {"doubts": ["ωB97M-V's energy of Ru(CH2CHCHCH2)(PhEt) → Ru(CH2CHCHCH2) + PhEt is 36 kJ/mol below CCSD(T)'s 345 (both electronic), so the main value is unsure.", "The energy of Ru(CH2CHCHCH2)(PhEt) → Ru(CH2CHCHCH2) + PhEt by ωB97M(2) lies 49 kJ/mol outside the other functionals' 309 to 318 (all electronic). Either side may be wrong."]}}, "O3": {"fastest_at_400_°C": "O3 → O2 + O", "log10 of a ceiling on the calculated channels' forward rate per second at 200, 300 and 400 °C": {"ωB97M-V": [0.5, 1.8, 2.7], "PBE0-D3(BJ)": [0.5, 1.8, 2.7], "r²SCAN-D4": [-1.4, 0.2, 1.4], "ωB97M(2)": [0.3, 1.6, 2.5], "CCSD(T)": [-1.6, 0.1, 1.3]}}}}, "simulated_growth": {"about": "Simulated every 25 °C. Growth is the metal's atoms a nm² in the last cycle, and counts from 0.15. That deposit may then still be changing, by tenfold or more. What one reactant deposits otherwise is named at about that share, and etching is a net loss of the metal. Such rates assume an endless supply of gas. Self-limited growth needn't be saturated, since the cycle may clear the residues that stop a reactant by itself. A window is where growth is self-limited, the metal's share of the deposit is within 9 at.% of the film's, the precursor doesn't go on depositing with its residues, and no foreign solid is named. One is named only if it's favoured at the end of every dose (in unlimited growth, of the precursor's), among the elements and the incomplete set of compounds, nearly all binary, that were calculated. The face also has to hold over one atom a nm² of each of its foreign elements, even if only in whole ligands, so a solid may be favoured within a window too. Of several, the one that gains most for each of its atoms is named, though another may be more stable. All four functionals put every checked deposition from a halide, a carbonyl or RuO4 too far uphill, by about half of its enthalpy's mean size, so a lack of growth, or etching, may be false even where they agree.", "doubt": "As the precursor lands, a ligand already lets go of much of its hold on the metal, so its binding includes that, and its first barriers aren't those of the whole molecule. Whether a search finds such a form is partly chance, and can make similar precursors' binding differ by over 2 eV. The precursor's carbon has no sink in the model's main runs, so any that stays shuts the face, and limits the growth by assumption. A lack of deposition by the precursor alone, or a window's upper end, is therefore no sign that it's stable. Only bare C atoms and chains become graphite, so any other fragments can jam the face, and delay that by over 100 K. RuO3 leaves as fast as its vapour pressure in the model allows at 650 °C in r²SCAN+rVV10. That rate is an upper bound, and the pressure can be several powers of ten off, so any etching, onset or end of growth there is unsure. Near or below the simulated amounts of O*, DFT's layers rebuild the face or react, so their saturation is unsure, and a real face may go on reacting. Whether rev-vdW-DF2 has a window rests on which adsorbates are assumed to crowd each other.", "rev-vdW-DF2": {"outcomes": {"50 to 175 °C": "no growth of Ru, with solid RuO2 favoured", "200 to 625 °C": "self-limited growth", "650 °C": "etching"}, "°C": [100, 150, 250, 300, 350], "Ru in a cycle": [0, 0, 1.6, 1.8, 2.3, 3.0, 4.0], "Ru from the precursor alone, with no sink for its carbon": [0.007, 0, 0, 0, 0, 0, 0], "Ru from the precursor alone, if its residues can form solids, and its carbon graphite, with no barrier": [0.007, 0, 0.027, 0.017, 0, 0.023, 4.6], "C left in broken ligands by its first dose": [16, 16, 17, 17, 19, 19, 19], "at_175_°C_where_the_cycles_give_no_growth": {"left_on_each_nm2": {"O*": 15, "CCHCHC*": 0.55}, "most_limiting_step": "Ru(CH2CHCHCH2)* → Ru(CH2CHCHCH)* + H*, in the dose and purge of Ru(CH2CHCHCH2)(PhEt). Its barrier on the bare face is 0.30 eV. Made ten times faster both ways, it raises the growth a few cycles later from 2.7e-05 to 0.00025, the most of 44 tried that pile up no residue."}}, "r²SCAN+rVV10": {"outcomes": {"50 to 175 °C": "no growth of Ru, with solid RuO2 favoured", "200 to 650 °C": "self-limited growth"}, "°C": [100, 150, 250, 300, 350], "Ru in a cycle": [0, 0, 1.1, 1.6, 1.8, 2.1, 2.8], "Ru from the precursor alone, with no sink for its carbon": [0, 0, 0, 0, 0, 0, 0], "Ru from the precursor alone, if its residues can form solids, and its carbon graphite, with no barrier": [0, 0, 0, 0, 0, 0.016], "C left in broken ligands by its first dose": [17, 17, 17, 17, 18, 19, 19], "at_175_°C_where_the_cycles_give_no_growth": {"left_on_each_nm2": {"O*": 15, "CCHCHC*": 1.1, "RuO(PhEt)*": 0.17}, "most_limiting_step": "Ru(CH2CHCHCH2)* → Ru(CH2CHCHCH)* + H*, in the dose and purge of Ru(CH2CHCHCH2)(PhEt). Its barrier on the bare face is 0.25 eV. Made ten times faster both ways, it raises the growth a few cycles later from 5.4e-05 to 0.00044, the most of 44 tried that pile up no residue."}}, "optB88-vdW": {"outcomes": {"50 to 175 °C": "no growth of Ru, with solid RuO2 favoured", "200 to 625 °C": "self-limited growth", "650 °C": "etching"}, "°C": [100, 150, 250, 300, 350], "Ru in a cycle": [0, 0, 1.9, 6.8], "Ru from the precursor alone, with no sink for its carbon": [0.01, 0, 0.0076, 0, 0, 0, 0], "Ru from the precursor alone, if its residues can form solids, and its carbon graphite, with no barrier": [0.01, 0, 0.016, 0, 32], "C left in broken ligands by its first dose": [15, 16, 16, 16, 19, 20, 20], "at_175_°C_where_the_cycles_give_no_growth": {"most_limiting_step": "Ru(PhEt)* → Ru(cyclo[C(CHCH3)CHCHCHCHCH])* + H*, in the dose and purge of Ru(CH2CHCHCH2)(PhEt). Its barrier on the bare face is 0.64 eV. Made ten times faster both ways, it raises the growth a few cycles later from 8.7e-06 to 8.1e-05, the most of 43 tried that pile up no residue."}}, "RPBE": {"outcomes": {"50 to 100 °C": "no growth of Ru, with solid C favoured", "125 to 175 °C": "no growth of Ru, with solid RuO2 favoured", "200 to 450 °C": "self-limited growth", "475 to 650 °C": "etching"}, "°C": [100, 150, 250, 300, 350], "Ru in a cycle": [0, 0], "Ru from the precursor alone, with no sink for its carbon": [0, 0, 0, 0, 0, 0], "Ru from the precursor alone, if its residues can form solids, and its carbon graphite, with no barrier": [0, 60], "C left in broken ligands by its first dose": [8.9], "at_175_°C_where_the_cycles_give_no_growth": {"most_limiting_step": "H* + O* → OH*, in the dose and purge of Ru(CH2CHCHCH2)(PhEt). Its barrier on the bare face is 1.34 eV. Made ten times faster both ways, it raises the growth a few cycles later from 0.026 to 0.053, the most of 42 tried that pile up no residue."}}, "rev-vdW-DF2, if every adsorbate crowds every other": {"50 to 250 °C": "no growth of Ru, with solid C favoured", "275 to 350 °C": "no growth of Ru, with solid RuO2 favoured", "375 to 425 °C": "self-limited growth, with solid C favoured", "450 to 475 °C": "no growth of Ru, with solid RuO2 favoured", "500 °C": "etching, with solid RuO2 favoured", "525 to 650 °C": "etching"}}, "one_simulated_cycle": {"about": "Cycle 3 of rev-vdW-DF2's simulation at 300 °C, on each nm². Only the largest amounts are given.", "doses": [{"dose": "Ru(CH2CHCHCH2)(PhEt)", "gases_given_off_less_taken_up": {"H2(g)": 7.9, "H2O(g)": 3.0, "Ru(CH2CHCHCH2)(PhEt)(g)": -2.3, "CO(g)": 2.0, "CO2(g)": 0.87, "cyclo[C(CHCH2)CHCHCHCHCH](g)": 0.49, "PhEt(g)": 0.48}, "left_after_its_purge": {"O*": 6.3, "CCHC*": 2.6, "CCHC(C)CHC*": 1.3, "C*": 0.53}}, {"dose": "O3", "gases_given_off_less_taken_up": {"O2(g)": 24000000, "O3(g)": -16000000, "CO2(g)": 16, "H2O(g)": 2.5, "H2(g)": 0.14}, "left_after_its_purge": {"O*": 13}}]}, "simulated_window_up_to_400_°C": {"rev-vdW-DF2": "200 to 400 °C", "r²SCAN+rVV10": "200 to 400 °C", "optB88-vdW": "200 to 400 °C", "rev-vdW-DF2, if every adsorbate crowds every other": "none", "what the precursor's own deposition leaves of each window if its carbon can also become graphite with no barrier": {"rev-vdW-DF2": "200 to 375 °C", "r²SCAN+rVV10": "200 to 400 °C", "optB88-vdW": "200 to 300 °C"}, "caveat": "Within rev-vdW-DF2's window, a long dose of the precursor by itself favours solid C. It might go on decomposing on that solid, which the model can't show, so a real window may end far lower.", "solids_within_a_cycle": "At 300 °C rev-vdW-DF2 favours solid C after Ru(CH2CHCHCH2)(PhEt), by 0.68 eV an atom; and RuO2 after O3, by 0.71 eV an atom. The model keeps such atoms on top, for another dose to remove, so a real film may be less pure, or that solid."}}